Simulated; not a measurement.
{"formula": "Cs3Nb2AsSe11", "space_group": "Cc", "property": "each d shell's own U and V, and the gap and moments with them", "method": {"name": "linear response for U and V in r²SCAN, starting from the crystal as relaxed in r²SCAN+rVV10", "program": "dft", "settings": {"element": "Nb"}, "run_in": "r²SCAN+U+V", "as_run": ["The DFT code calculated U and V by linear response in r²SCAN, without spin and with no atom moved, and repeated that until they were self-consistent."], "by_quantity": ["band gap: r²SCAN with its own U and V"], "in_general": "U, the repulsion within a d shell, and V, that with the ligands' p shells, come from their occupations' response to shifted levels, self-consistently in r²SCAN, on the ground state's structure and magnetic order. A U belongs to its functional and orbitals, here the 2+ ions'. Gaps missed measured ones by 0.4 eV on average in chlorides, bromides and chalcogenides, and 1 in oxides. MnF₂'s is over 3 eV too narrow. The DFT code calculates the states, their responses and each U and V. Our own scripts take means, gaps and orbitals' shares from its outputs, and the middle of any V that it gives only as a range.", "caveats": ["U and V are calculated, but the orbitals on which they act were chosen here partly for giving gaps nearer to some measured ones, perhaps including this crystal's."]}, "notes": ["The DFT code calculated U and V by linear response in r²SCAN, without spin and with no atom moved, and repeated that until they were self-consistent."], "structure": {"cell": {"a": 15.275, "b": 13.748, "c": 10.223, "beta": 98.51}, "sites": [["Cs", "4a", 0, 0.0682, 0], ["Cs", "4a", 0.1064, 0.4217, 0.7595], ["Cs", "4a", 0.2501, 0.0761, 0.6695], ["Nb", "4a", 0.1967, 0.2325, 0.2742], ["Nb", "4a", 0.3784, 0.2998, 0.0877], ["As", "4a", 0.4628, 0.1658, 0.8279], ["Se", "4a", 0.0268, 0.1659, 0.6712], ["Se", "4a", 0.0874, 0.31, 0.0856], ["Se", "4a", 0.1132, 0.3379, 0.4324], ["Se", "4a", 0.1305, 0.0868, 0.3299], ["Se", "4a", 0.2024, 0.2122, 0.0195], ["Se", "4a", 0.2929, 0.4608, 0.029], ["Se", "4a", 0.3005, 0.4055, 0.2478], ["Se", "4a", 0.3229, 0.2586, 0.4736], ["Se", "4a", 0.3638, 0.1716, 0.2918], ["Se", "4a", 0.3907, 0.1115, 0.013], ["Se", "4a", 0.3954, 0.3221, 0.8352]], "relaxed_in": "r²SCAN+rVV10", "starting_structure": "a measured one from the Crystallography Open Database"}, "values": {"mean_U_by_linear_response_in_r²SCAN_in_eV": 3.47, "mean_V_to_the_ligands_by_linear_response_in_r²SCAN_in_eV": 0.39, "band_gap_by_r²SCAN+U+V_in_eV": 1.52, "band_gap_by_r²SCAN+U_with_its_own_U_and_no_V_in_eV": 1.45, "largest_moment_of_an_atom_by_r²SCAN+U+V_in_μB": 0}, "notes_on_the_results": {"notes": ["U: Nb1 3.45 and Nb2 3.49 eV. V: Nb–Se 0.58 eV at 2.35 Å and 0.28 eV at 2.94 Å, with 0.26 to 0.52 eV at lengths between.", "Raising the d levels of one Nb atom drives electrons out of its shell at 0.754 per eV with the potential held, and at 0.211 once the other electrons have responded, on average over the Nb atoms. U is roughly the difference of those two rates' reciprocals.", "Occupations of the natural d orbitals, out of 1: Nb1, 3.44 electrons, 0.42, 0.39, 0.37, 0.28, 0.26 of each spin; Nb2, 3.41 electrons, 0.42, 0.39, 0.33, 0.29, 0.26 of each spin.", "Band gap: U and V give 1.52 eV, the same U alone gives 1.45 eV, and plain r²SCAN gives 1.42 eV.", "Within 0.3 eV of the k-mesh's band edges, the valence band is 89% Se p and 3% Nb d, and the conduction band 58% Se p, 16% As p and 13% Nb d. Here d is counted on the 2+ ions' orbitals."]}, "run_times": {"this_calculation": ["r²SCAN+U+V self-consistent Hubbard parameters by DFPT with ground states and bands (34 atoms, 2 k-points, 2-point q-mesh): 45 min on 60 vCPUs (AMD EPYC)."]}}